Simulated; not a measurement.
{"formula": "BaZn2In2", "space_group": "I4/mmm", "property": "optical response and colour of a metal", "method": {"name": "r²SCAN", "program": "dft", "known_error": "In our tests on 21 metals, its reflectance near 633 nm missed the measured one by 4 percentage points in the median, but by 19 to 28 in copper, TiN and AuAl₂, and in an earlier test by 38 in VN."}, "notes": ["The spectrum is that of independent particles, without local fields or spin–orbit coupling. The free electrons' damping isn't calculated, but taken as 0.1 eV. The transitions between bands are smeared by 0.1 eV, and their lifetimes, which would smooth peaks and dips, are left out.", "A reflectance is a flat surface's at normal incidence, and the colour is that of its mirror reflection in daylight. They and ε are means over polarisations. The film is free-standing and has that mean ε, and the sunlight is AM1.5G. The sphere is far smaller than the wavelength, and a value for a range is a mean over photon energy. The dip is the lowest clear local minimum from 390 to 750 nm, and its place is only rough.", "The lowest plasmon is taken as the first energy at which ε₁ rises through zero with an ε₂ under 2, or under 5 if that zero is sharp. The strongest peak of energy loss can lie far higher. Over 8 eV ε₁ often grazes zero, so the plasmon can be many eV wide, and another zero could have counted. Its energy hasn't been tested against measurement."], "structure": {"cell": {"a": 4.634, "c": 11.739}, "sites": [["Ba", "2a", 0, 0, 0], ["Zn", "4e", 0, 0, 0.3909], ["In", "4d", 0, 0.5, 0.25]], "relaxed_in": "r²SCAN", "starting_structure": "a calculated one from the Open Quantum Materials Database"}, "values": {"unscreened_plasma_energy_of_free_electrons_eV": 5.56, "least_unscreened_plasma_energy_over_polarisations_eV": 4.89, "polarisation_of_plasmon_and_onset": "across c", "lowest_plasmon_eV": 10.34, "interband_onset_eV": null, "reflectance_percent": {"450 nm": 57, "550 nm": 53, "633 nm": 59, "650 nm": 59}, "permittivity_at_633_nm": {"ε1": -6.0, "ε2": 17}, "dip_in_reflectance": {"wavelength_nm": 520, "reflectance_percent": 52}, "interband_ε2": {"0.5 eV": 27, "0.75 eV": 21, "1 eV": 21, "1.25 eV": 21, "1.5 eV": 24, "2 eV": 16, "3 eV": 14, "5 eV": 4.6}, "plasmonic_quality_−ε1/ε2_at_633_nm": 0.35, "colour_CIELAB": {"L*": 79, "a*": 5, "b*": -2, "C*": 5}, "sunlight_absorbed_by_an_opaque_piece_percent": 38, "daylight_through_a_10_nm_film_percent": 27, "width_of_hyperbolic_range_eV": 0.0, "absorption_of_a_small_sphere_in_water_um2_per_um3": {"400 to 700 nm": 15, "700 to 1350 nm": 6.4}, "mean_interband_ε2_from_800_to_2500_nm": 22}, "ground_state": {"method": "r²SCAN", "program": "dft", "energy_above_hull_meV_per_atom": 35, "magnetic_order": "none"}, "notes_on_the_results": {"notes": ["The free electrons' plasma energy is 5.56 eV (5.9 across c and 4.9 along c). The plasmon is given for light polarised across c, where the crystal conducts best. With the transitions between bands, the lowest plasmon lies at 10.34 eV, where that polarisation's ε₁ rises through zero and ε₂, with the free electrons' part, is 0.55.", "For light polarised across c, the ε₂ of the transitions between bands is already over 1 at 0.3 eV, the lowest energy that is looked at, so no onset is given. A clear window, in which it stays under 1 just above the plasmon, is looked for only where the plasmon lies under 5 eV.", "At 633 nm, by axis, ε is −11 + 18i across c and 3.4 + 15i along c. Depending on the polarisation, it reflects 66% across c and 46% along c, a contrast of 20 points.", "The absorption of a small sphere of it in water has no strong, clear peak between 0.5 and 5 eV, but rises to 119 μm² per μm³ by 5 eV. The sphere's plasmon needs ε₁ near −3.5 and a small ε₂.", "From 1.63 eV to 2.69 eV, ε₁ is negative for one polarisation and positive for another, and that is the widest of several such stretches. But to count as hyperbolic it has to be larger in size than ε₂ in both, and no such range is 0.05 eV wide. Within that stretch it comes nearest at 1.81 eV, where ε is −12 + 24i across c and 3.7 + 13i along c."]}, "run_times": {"this_property": ["r²SCAN single point with independent-particle optics (5 atoms, 512 k-points, 72 bands, k·p interpolation between the k-points): 43 s on 4 vCPUs (AMD EPYC)."]}}